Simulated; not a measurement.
{"formula": "Hf2Ti3Zn3", "space_group": "Pmmm", "property": "electric field gradients and quadrupole couplings", "method": {"name": "r²SCAN", "program": "dft", "known_error": "In our tests on 74 crystals, none a known magnet or with a U, 83 quadrupole couplings lay typically 10% from the measured ones, but small ones can be far off, and in four salts with nearly degenerate d orbitals Fe's Mössbauer splittings were mostly 1.6 to 3 times too large."}, "notes": ["The gradients are for atoms at rest. Vzz is the tensor's principal value of largest size. A coupling is the size of eQVzz/h, for the isotope's tabulated quadrupole moment Q (Stone, IAEA, INDC(NDS)-0833, 2021). A site's number counts its element's sites in the structure's order.", "Spin–orbit coupling is left out, which can move the gradients at and beside Hf. In our tests it moved some heavy elements' by next to nothing, and Bi's in Bi₂Se₃ by over half.", "The gradients are those of the magnetic state, whose order, uneven filling of the orbitals or slight distortion can give a site a gradient or an asymmetry that the structure's symmetry forbids. Where it makes a site's atoms differ, the largest is given. An NQR line leaves out the hyperfine field of that order, which would split it.", "The remaining notes are on the crystal's structure and ground state.", "r²SCAN can give a metal moments that are too large, or that the real one lacks, and can choose the wrong order."], "caution": "Some of these results are doubtful; see the notes after them.", "structure": {"cell": {"a": 4.117, "b": 4.139, "c": 8.051}, "sites": [["Hf", "2q", 0, 0, 0.2535], ["Ti", "1e", 0, 0.5, 0], ["Ti", "2t", 0.5, 0.5, 0.2607], ["Zn", "1b", 0.5, 0, 0], ["Zn", "1d", 0.5, 0, 0.5], ["Zn", "1g", 0, 0.5, 0.5]], "relaxed_in": "r²SCAN", "starting_structure": "a calculated one from the Alexandria database"}, "values": {"sites": {"Hf": {"Vzz_1e21_V_per_m2": 2.01, "asymmetry": 0.21, "isotope": "177Hf", "quadrupole_coupling_size_MHz": 164, "highest_NQR_line_MHz": 35.0}, "Ti1": {"Vzz_1e21_V_per_m2": -2.54, "asymmetry": 0.47, "isotope": "49Ti", "quadrupole_coupling_size_MHz": 15.2, "highest_NQR_line_MHz": 3.17}, "Ti2": {"Vzz_1e21_V_per_m2": 2.51, "asymmetry": 0.36, "isotope": "49Ti", "quadrupole_coupling_size_MHz": 15.0, "highest_NQR_line_MHz": 3.17}, "Zn1": {"Vzz_1e21_V_per_m2": -1.21, "asymmetry": 0.44, "Vzz_axis": "along a", "isotope": "67Zn", "quadrupole_coupling_size_MHz": 3.56, "highest_NQR_line_MHz": 1.03}, "Zn2": {"Vzz_1e21_V_per_m2": -5.67, "asymmetry": 0.01, "Vzz_axis": "along c", "isotope": "67Zn", "quadrupole_coupling_size_MHz": 16.7, "highest_NQR_line_MHz": 5.02}, "Zn3": {"Vzz_1e21_V_per_m2": -2.51, "asymmetry": 0.34, "Vzz_axis": "along c", "isotope": "67Zn", "quadrupole_coupling_size_MHz": 7.42, "highest_NQR_line_MHz": 2.18}}}, "ground_state": {"method": "r²SCAN", "program": "dft", "energy_above_hull_meV_per_atom": 56, "magnetic_order": "antiferromagnetic"}, "notes_on_the_results": {"notes": ["At Hf, Ti1 and Ti2, a coarser mesh of k-points may change the gradient by up to a quarter, or by 0.04 × 10²¹ V/m² where it is small."]}, "run_times": {"this_property": ["r²SCAN single point with electric field gradients, 2 runs (16 atoms, spin-polarised): 52 s (350 k-points) and 85 s (720 k-points) on 16 vCPUs (AMD EPYC)."]}}